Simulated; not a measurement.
{"formula": "MnNi12Sb3", "space_group": "P4/mmm", "property": "plasma frequency and Fermi velocity", "method": {"name": "r²SCAN", "program": "The DFT code and BoltzTraP2 26.3.1", "known_error": "In our tests on 28 metals, its plasma frequencies missed the measured ones by 13% in the median and were mostly too high, most of all in the magnets Fe and FeSn, at 1.7 and 2.6 times the measured."}, "notes": ["BoltzTraP2 interpolated the bands from 275 irreducible k-points. The sums over the Fermi surface are at 300 K, without spin–orbit coupling. The plasma frequency is Drude's, unscreened. All electrons are taken to have one mean free path λ, which isn't calculated. Correlations that make electrons heavier are left out.", "These are the figures of the magnetic order that is given, and can change much with that order.", "The remaining notes are on the crystal's structure and ground state.", "r²SCAN can give a metal moments that are too large, or that the real one lacks, and can choose the wrong order."], "caution": "The crystal's structure or ground state is in some doubt; see the notes after the results.", "structure": {"cell": {"a": 3.672, "c": 14.53}, "sites": [["Mn", "1a", 0, 0, 0], ["Ni", "1c", 0.5, 0.5, 0], ["Ni", "1d", 0.5, 0.5, 0.5], ["Ni", "2h", 0.5, 0.5, 0.2484], ["Ni", "4i", 0, 0.5, 0.1176], ["Ni", "4i", 0, 0.5, 0.3731], ["Sb", "1b", 0, 0, 0.5], ["Sb", "2g", 0, 0, 0.2432]], "relaxed_in": "r²SCAN", "starting_structure": "a calculated one from the Alexandria database"}, "values": {"plasma_frequency_eV": 2.71, "rms_fermi_velocity_1e5_m_per_s": 2.34, "resistivity_times_mean_free_path_1e-16_ohm_m2": 18.2, "lowest_plasma_frequency_eV": 2.2, "highest_plasma_frequency_eV": 2.93, "resistivity_times_mean_free_path_along_best_axis_1e-16_ohm_m2": 15.4, "resistivity_times_mean_free_path_along_worst_axis_1e-16_ohm_m2": 28.4, "spin_polarisation_of_current_percent": 51}, "ground_state": {"method": "r²SCAN", "program": "dft", "energy_above_hull_meV_per_atom": 28, "magnetic_order": "ferromagnetic", "kind_of_order_is_decided_in_this_method": false}, "notes_on_the_results": {"notes": ["The plasma frequency is 2.93 eV in the ab plane and 2.20 along c, with a root mean square of 2.71.", "The resistivity times λ is 15.4 × 10⁻¹⁶ Ω m² in the ab plane and 28.4 along c, with a harmonic mean of 18.2.", "The mean plasma frequency is 2.35 eV for the majority spin and 1.34 eV for the minority spin, which add in squares. In these sums the two spins have 0.39 and 0.24 states per eV and atom, with root-mean-square velocities of 2.59 and 1.88 × 10⁵ m/s. With one relaxation time, the current's spin polarisation is 51%, in favour of the majority spin.", "The remaining notes are on the crystal's structure and ground state.", "The magnetic order is undecided, since the lowest states are too close to rank with confidence."]}, "run_times": {"this_property": ["r²SCAN single point with band energies, 7 runs (16 atoms, 1,296 k-points, spin-polarised): from 34 s (bands at 56 k-points) to 72 s (bands at 275 k-points) on 16 vCPUs (AMD EPYC), summing to 6.6 min.", "BoltzTraP2, band interpolation and Boltzmann transport, 3 runs (16 atoms, 24 bands): from 8 s (56 irreducible k-points) to 11 s (275 irreducible k-points) on 4 vCPUs (AMD EPYC), summing to 29 s.", "Together these used 1.8 vCPU-hours."]}}